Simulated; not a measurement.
{"formula": "KGe3As3", "space_group": "Pnma", "property": "Bader charges", "method": {"name": "r²SCAN+rVV10, with Bader's analysis of the density", "program": "our DFT code", "known_error": "In our tests on over 100 crystals, our DFT code's and VASP's mean charges of an element differed by 0.01 e in the median, and by about 0.3 e at most, in perchlorates, where our DFT code's match a calculation with all the electrons."}, "notes": ["Sites are numbered by element in the order of the structure's list, and are given only where an element's atoms differ by 0.05 e or more.", "A Bader charge is not an oxidation state: in a salt it's usually smaller, and in an alloy it also counts how the atoms share the space.", "Our own script averages the atoms' charges, and gives any maximum of the density on a bond between two like atoms of a non-metal or metalloid to those atoms."], "caution": "The crystal's structure or ground state is in some doubt; see the notes after the results.", "values": {"mean_charges_e": {"K": 0.79, "Ge": 0.31, "As": -0.57}, "charges_of_unlike_sites_e": {"Ge1": 0.16, "Ge2": 0.46, "Ge3": 0.3, "As1": -0.61, "As2": -0.66, "As3": -0.45}, "mean_basin_volumes_Å3": {"K": 22.6, "Ge": 21.0, "As": 30.6}}, "structure": {"cell": {"a": 9.875, "b": 3.817, "c": 18.816}, "sites": [["K", "4c", 0.2367, 0.25, 0.0467], ["Ge", "4c", 0.0075, 0.25, 0.6305], ["Ge", "4c", 0.3267, 0.25, 0.3451], ["Ge", "4c", 0.3984, 0.25, 0.7457], ["As", "4c", 0.0231, 0.25, 0.8688], ["As", "4c", 0.1286, 0.25, 0.4203], ["As", "4c", 0.256, 0.25, 0.2221]], "relaxed_in": "r²SCAN+rVV10", "starting_structure": "a calculated one from the Materials Project"}, "ground_state": {"method": "r²SCAN+rVV10", "program": "our DFT code", "energy_above_hull_meV_per_atom": 13, "magnetic_order": "none"}, "notes_on_the_results": {"notes": ["The remaining notes are on the crystal's structure and ground state.", "The crystal lies 13 meV per atom above another structure of this formula, one built by analogy with a form of KSi₃As₃, in space group Pbam.", "At its size, the gap in r²SCAN+rVV10 is typically 20 to 40% too narrow, by our tests, and can be under half the real one."]}, "run_times": {"this_property": ["Our DFT code, r²SCAN+rVV10 single point with Bader charges (28 atoms, 72 k-points): 42 s on 16 vCPUs (AMD EPYC)."]}}